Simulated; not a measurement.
{"fragment": "SiHF3", "formula": "SiHF3", "face": "Mo₃Si(110)", "about": "Part of a network of reactions for the thermal atomic layer deposition of Mo3Si on itself. The slab was cut from the crystal at rev-vdW-DF2's lattice (a = 4.891 Å), and is 6.7 Å thick, with its lowest 44% of atoms held and Si outermost. In rev-vdW-DF2 it had the lowest surface energy of 15 endings of 5 low-index faces that aren't polar, each in its smallest cell, at chemical potentials midway between those of the film's equilibria with its two neighbouring solids. In rev-vdW-DF2's tests of this slab with Cl, CO and an adatom, a finer k-mesh than the energies' moved an energy of adsorption by up to 0.008 eV (0.5%), a wider cell (where the site was the same) by 0.005 eV (0.3%), and more held layers by 0.05 eV (3.1%), where the percentages are of those energies' mean size.", "method": "Plane-wave PAW DFT. rev-vdW-DF2 made the structures and vibrations, from starts that learned potentials proposed, and r²SCAN+rVV10, optB88-vdW and RPBE are single points on those structures. optB88-vdW is close kin to rev-vdW-DF2, so their agreement shows little, and RPBE has no dispersion, so it binds large fragments too weakly. A star marks what is adsorbed. Each fragment is alone in its cell on a clean face, where a film that grows is crowded and rough. Energies are electronic, with no zero-point energy unless they say so. The slab is Mo48Si24, with its lowest 32 atoms held, in a cell of 1.35 nm² by 22.5 Å, with a dipole correction. Its k-mesh is 2×2 shifted for structures and 3×3 shifted for energies, which are extrapolated from a Gaussian smearing of 0.2 eV. Each energy had a search for lower electronic states. rev-vdW-DF2's also tested for a magnet, and the other methods have spin only where it found one. Free molecules and solids were relaxed in rev-vdW-DF2 too, in cells and meshes of their own, and each method has one cutoff for them and the slab. Atoms count as bonded within 1.22 times the sum of their covalent radii plus 0.1 Å, and hollows of different stacking aren't told apart. Wavenumbers are with the slab held still, so by the reduced mass the stretch of a bond to one of its atoms is too low, by up to about half where that atom is much the lighter.", "search": "The learned potential PET-MAD relaxed 112 starts, which were made by bringing the free molecule down onto the face, and as that could put its centre on the slab, 48 more that were docked. It then tried 64 changes to the lowest. Another learned potential relaxed 144 more starts. DFT relaxed 4 of the proposed structures.", "known_errors": ["Against 9 binding energies of H, O and small molecules on Ru, Rh and Ir, derived from measurements, the mean absolute error was 0.33 eV (29% of the mean size) in rev-vdW-DF2, 0.49 (43%) in r²SCAN+rVV10, 0.33 (29%) in optB88-vdW and 0.29 (25%) in RPBE. In rev-vdW-DF2, all of them were too strong. RPBE's error is mostly that of NH₃ and two alkanes, which it binds too weakly or not at all. In rev-vdW-DF2, 7 differences between them of over 0.2 eV (0.61 on average) were 25% off, and 100% had the right sign. So rev-vdW-DF2 missed our pass mark (0.2 eV and 25%, with differences under 50% off and 85% right in sign). Trends between faces are barely tested. No measured case had a halogen, a precursor or a large ligand, or was on Mo or a compound.", "A random 75 early fragments were searched again, about three times as hard and from another seed. In rev-vdW-DF2 that found a state over 0.1 eV lower (3% of a mean formation energy) in 6 of them, by at most 0.8 eV. The larger ones among them had had about 50 to 65 starts on PET-MAD, where later ones have 112."], "first_starts_that_became_something_else_on_PET-MAD": {"SiF3* + H*": 1}, "adsorption_energy_eV": {"reaction": "SiHF3(g) → SiHF3*", "rev-vdW-DF2": -0.78, "r²SCAN+rVV10": -0.93, "optB88-vdW": -0.74, "RPBE": -0.13, "range": "0.80 eV, 124% of their mean size (0.19 eV without RPBE)", "signs": "agree"}, "formation_energy_eV": {"reaction": "3 HF(g) + SiH4(g) → SiHF3* + 3 H2(g)", "rev-vdW-DF2": -4.69, "r²SCAN+rVV10": -5.08, "optB88-vdW": -4.81, "RPBE": -3.65, "range": "1.43 eV, 31% of their mean size (0.39 eV without RPBE)", "signs": "agree"}, "desorption": {"about": "Whole, by detailed balance with an ideal gas, assuming that every collision sticks with no barrier, on 15 sites a nm². It may react sooner. The adsorbate's atoms vibrate harmonically on a rigid slab, with imaginary modes and those under 50 cm⁻¹ raised to that, which understates the entropy of what is loosely bound.", "°C": [200, 300, 400], "rev-vdW-DF2_zero_point_change_on_adsorbing_eV": -0.03, "free_energy_of_adsorption_at_10_Pa_eV": {"rev-vdW-DF2": [0.44, 0.69, 0.94], "r²SCAN+rVV10": [0.29, 0.54, 0.79], "optB88-vdW": [0.48, 0.73, 0.98]}, "log10_rate_constant_per_s": {"rev-vdW-DF2": [8.6, 10.0, 10.9], "r²SCAN+rVV10": [7.0, 8.7, 9.8], "optB88-vdW": [9.1, 10.4, 11.2], "range": [2.1, 1.7, 1.4]}, "unbound_at_this_structure_or_too_weakly_bound_for_a_rate_in": ["RPBE"]}, "in_rev-vdW-DF2": {"bonded": "Si to 2 Mo and 2 Si; H to 1 Mo; F to 1 Mo", "bonds_to_the_slab_Å": {"Si2–Mo(s)": [2.52, 3.14], "Si2–Si(s)": [2.9, 2.9], "H3–Mo(s)": [1.78], "F4–Mo(s)": [2.38]}, "own_bonds_Å": {"F1–Si2": 1.61, "Si2–H3": 1.81, "Si2–F4": 1.69, "Si2–F5": 1.61}, "bader_charge_e": -0.54, "bader_charges_e": {"F1": -0.85, "Si2": 2.4, "H3": -0.37, "F4": -0.86, "F5": -0.85}, "work_function_eV": {"clean": 4.7, "with_it": 5.22}, "d_band_centre_of_the_bonded_atoms_when_clean_eV": -0.28, "largest_move_of_a_slab_atom_Å": 0.22, "wavenumbers_cm-1": "65 70 96 168 175 209 280 314 420 550 621 766 806 851 1654", "poses_and_their_eV_above_it_on_the_structures_mesh": [["Si to 2 Mo and 2 Si; H to 1 Mo; F to 1 Mo", 0.0], ["Si to 1 Mo; H to 1 Mo", 0.13]], "structure_Å": "F1 0.00 0.00 2.87; Si2 -1.15 -0.56 1.89; H3 -1.68 1.06 1.30; F4 -0.69 -2.19 1.83; F5 -2.42 -0.69 2.87; Mo(s) -0.59 -2.48 -0.53; Mo(s) -1.41 0.51 -0.37; Si(s) -3.02 -1.59 -0.07; Si(s) 1.01 -0.29 -0.03"}, "run_times": ["a search for a fragment's poses with the learned potential PET-MAD (77 atoms): 951 s on 16 vCPUs (AMD EPYC).", "relaxations with a learned potential, and not DFT (77 atoms): 21 s on one shared H100.", "rev-vdW-DF2 relaxation of a slab, 5 runs (72 to 77 atoms): 31 to 151 s each on 16 vCPUs (AMD EPYC).", "rev-vdW-DF2 single point on a slab, with a search for lower electronic states, 3 runs (72 to 77 atoms): 19 to 261 s each on 16 vCPUs (AMD EPYC).", "r²SCAN+rVV10 single point on a slab, with a search for lower electronic states, 2 runs (72 to 77 atoms): 95 to 206 s each on 16 vCPUs (AMD EPYC).", "optB88-vdW single point on a slab, with a search for lower electronic states, 2 runs (72 to 77 atoms): 30 to 72 s each on 16 vCPUs (AMD EPYC).", "RPBE single point on a slab, with a search for lower electronic states, 2 runs (72 to 77 atoms): 39 to 52 s each on 16 vCPUs (AMD EPYC).", "rev-vdW-DF2 force constants of an adsorbate by finite differences in the DFT code (77 atoms): 520 s on 16 vCPUs (AMD EPYC)."]}